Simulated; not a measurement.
{"formula": "KNa3Pa4O12", "space_group": "Im-3", "property": "refractive index and optical absorption", "method": {"name": "r²SCAN by independent particles, moved to HSE06's gap, without excitons, local fields, phonons or spin–orbit coupling", "program": "dft", "known_error": "In our tests on 54 crystals with direct gaps over 1.2 eV, it missed the refractive index measured below the gap by 3% on average, while Abbe numbers were about a quarter too high, and absorption near the edge was often only half the measured."}, "notes": ["If p, d or f levels of Pa form a band edge, spin–orbit coupling mixes them, which can brighten a weak or forbidden transition, though not one that parity forbids. r²SCAN misplaces the f levels of Pa, so the transitions from or to them are unreliable.", "The onsets share the error of HSE06's gap. In our three tests on gaps that end in an empty f level, HSE06 without spin–orbit coupling lay 0 to 1.1 eV above the measured optical gap.", "The remaining notes are on the crystal's structure and ground state.", "Few compounds of Pa have been made, so a missing competing phase is likelier than usual.", "Where empty 5f levels set the gap, that in r²SCAN can be far narrower than a hybrid functional's, and we haven't tested it against measurement.", "With spin–orbit coupling a gap in r²SCAN is usually too narrow, so it needn't be nearer the real one than the gap without."], "caution": "Some of these results are doubtful; see the notes after them.", "structure": {"cell": {"a": 8.427}, "sites": [["K", "2a", 0, 0, 0], ["Na", "6b", 0, 0.5, 0.5], ["Pa", "8c", 0.25, 0.25, 0.25], ["O", "24g", 0, 0.1984, 0.2934]], "relaxed_in": "r²SCAN", "starting_structure": "a calculated one from the Alexandria database"}, "values": {"refractive_index_at_long_wavelengths": 1.93, "electronic_permittivity": 3.73, "refractive_index_at_589_nm": 1.97, "abbe_number": 36, "onset_of_direct_absorption_at_1_per_μm_eV": 5.58, "onset_above_band_gap_eV": 0.57, "onset_of_direct_absorption_at_10_per_μm_eV": 5.82, "direct_absorption_at_589_nm_per_μm": 0, "efficiency_of_an_ideal_solar_cell_0.5_μm_thick_by_direct_absorption_percent": 0.0}, "ground_state": {"method": "r²SCAN", "program": "dft", "energy_above_hull_meV_per_atom": 7, "magnetic_order": "none"}, "notes_on_the_results": {"notes": ["Every transition is moved up by 1.58 eV, which makes the least direct gap 5.21 eV, as in HSE06. The band gap in HSE06 is 5.01 eV, and without phonons nothing is absorbed between the two.", "The transition across r²SCAN's least direct gap, at Γ, is forbidden or nearly so: its Kane energy 2|p|²/m is under 0.01 eV. The first transition at that point whose mean Kane energy is 1 eV or more lies 0.98 eV higher.", "Direct absorption that is under 1 per μm, but can still matter in a thick piece, begins at the least direct gap of 5.21 eV.", "Up to 12 eV, the mean ε₂, smoothed by 0.1 eV, has peaks of 5.1 at 6.3 eV, 5.3 at 8.3 eV and 5.1 at 9.2 eV.", "Spin–orbit coupling, which is left out, narrows the least direct gap by 0.69 eV, and may move the onsets by as much."]}, "run_times": {"this_property": ["HSE06 single point with band energies (20 atoms, 3×3×3 k-mesh, bands at 3 k-points): 51 s on 16 vCPUs (AMD EPYC).", "r²SCAN single point with independent-particle optics (20 atoms, 4×4×4 k-mesh, 191 bands, k·p interpolation between the k-points): 85 s on 4 vCPUs (Intel Xeon).", "r²SCAN single point with independent-particle optics (20 atoms, 4×4×4 k-mesh, 1 k-point for the optics, 84 empty bands): 17 s on 4 vCPUs (AMD EPYC).", "Together these used 20 vCPU-minutes."]}}